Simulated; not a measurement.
{"formula": "Y4Bi2AsTe", "space_group": "P2/m", "property": "plasma frequency and Fermi velocity", "method": {"name": "r²SCAN+rVV10", "program": "The DFT code and BoltzTraP2 26.3.1", "known_error": "In our tests on 28 metals, its plasma frequencies missed the measured ones by 13% in the median and were mostly too high, most of all in the magnets Fe and FeSn, at 1.7 and 2.6 times the measured."}, "notes": ["BoltzTraP2 interpolated the bands from 666 irreducible k-points. The sums over the Fermi surface are at 300 K, without spin–orbit coupling. The plasma frequency is Drude's, unscreened. All electrons are taken to have one mean free path λ, which isn't calculated. Correlations that make electrons heavier are left out."], "structure": {"cell": {"a": 7.526, "b": 4.326, "c": 7.509, "beta": 109.39}, "sites": [["Y", "2m", 0.2332, 0, 0.7352], ["Y", "2n", 0.2381, 0.5, 0.2569], ["Bi", "1a", 0, 0, 0], ["Bi", "1e", 0.5, 0.5, 0], ["As", "1f", 0, 0.5, 0.5], ["Te", "1g", 0.5, 0, 0.5]], "relaxed_in": "r²SCAN+rVV10", "starting_structure": "a calculated one from the Alexandria database"}, "values": {"plasma_frequency_eV": 3.51, "rms_fermi_velocity_1e5_m_per_s": 7.38, "resistivity_times_mean_free_path_1e-16_ohm_m2": 29.7, "lowest_plasma_frequency_eV": 3.41, "highest_plasma_frequency_eV": 3.56, "resistivity_times_mean_free_path_along_best_axis_1e-16_ohm_m2": 28.7, "resistivity_times_mean_free_path_along_worst_axis_1e-16_ohm_m2": 30.9}, "ground_state": {"method": "r²SCAN+rVV10", "program": "dft", "energy_above_hull_meV_per_atom": 45, "magnetic_order": "none"}, "notes_on_the_results": {"notes": ["The plasma frequency is 3.56 eV along b, 3.56 along [101] and 3.41 along [10−1], with a root mean square of 3.51. On their own k-mesh, these sums have 0.25 states per eV and atom at the Fermi level.", "The resistivity times λ is 28.7 × 10⁻¹⁶ Ω m² along [101], 29.6 along b and 30.9 along [10−1], with a harmonic mean of 29.7."]}, "run_times": {"this_property": ["r²SCAN+rVV10 single point with band energies, 5 runs (8 atoms, 224 k-points): from 12 s (bands at 100 k-points) to 19 s (bands at 666 k-points) on 16 vCPUs (AMD EPYC), summing to 80 s.", "BoltzTraP2, band interpolation and Boltzmann transport, 3 runs (8 atoms, 3 bands): from 3 s (100 irreducible k-points) to 4 s (666 irreducible k-points) on 4 vCPUs (Intel Xeon), summing to 10 s.", "Together these used 22 vCPU-minutes."]}}